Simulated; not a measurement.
{"formula": "Au2O(SeO3)2", "space_group": "Pba2", "property": "Seebeck coefficient against doping and temperature", "of": {"carriers": "holes"}, "method": {"name": "Boltzmann equation at a constant relaxation time, on r²SCAN's bands with spin–orbit coupling and without rVV10", "program": "The DFT code and BoltzTraP2 26.3.1", "known_error": "In our only tests with gaps over 1 eV in r²SCAN, on three oxides and TiCoSb, whose gaps reach 2.2 eV, it fell short of all 14 measured coefficients, typically by a third. Our checks add no k-points between the lines that a note describes, so a value can occasionally be off by several times what they show, above all where many bands cross near an edge, as in a supercell."}, "notes": ["Each mass is that of one parabolic band with as many holes and the same conductivity or Seebeck coefficient.", "The values without an axis are for grains of all orientations side by side.", "While one sign of carrier conducts, the coefficient depends on how the relaxation time changes with energy, and not on its length. The second set of values has scattering in proportion to the density of states, which in doped crystals missed measurements by more, nearly always falling short, and sometimes had the wrong sign.", "Doping only moves the Fermi level in the static crystal's bands, which is crude at 10²¹ per cm³. Phonon drag and polarons are left out, and whether the crystal can be so doped or so heated isn't calculated.", "The remaining notes are on the crystal's structure and ground state.", "In our tests on compounds of Rh, Ir, Pd, Pt or Au with oxygen or a halogen, the gap in r²SCAN+rVV10 was typically 30 to 50% narrower than HSE06's, which may itself be too wide."], "caution": "Some of these results are doubtful; see the notes after them.", "structure": {"cell": {"a": 6.911, "b": 11.419, "c": 3.977}, "sites": [["Au", "4c", 0.1927, 0.0645, 0], ["Se", "4c", 0.1059, 0.3271, 0.2644], ["O", "2a", 0, 0, 0.6879], ["O", "4c", 0.0324, 0.2107, 0.0148], ["O", "4c", 0.1223, 0.6247, 0.3614], ["O", "4c", 0.1587, 0.4173, 0.9298]], "relaxed_in": "r²SCAN+rVV10", "starting_structure": "a calculated one from the Materials Project"}, "values": {"net_doping_per_cm3": [1e+18, 1e+19, 1e+20, 1e+21], "seebeck_coefficient_microvolt_per_K": {"300 K": [804, 606, 407, 206], "600 K": [816, 618, 419, 215], "900 K": [789, 624, 425, 221]}, "seebeck_coefficient_with_scattering_by_density_of_states_microvolt_per_K": {"300 K": [778, 580, 382, 188], "600 K": [812, 614, 415, 213], "900 K": [212, 622, 432, 231]}, "seebeck_coefficient_by_axis_microvolt_per_K": {"a": {"300 K": [817, 619, 420, 217], "600 K": [821, 622, 423, 219], "900 K": [810, 624, 426, 222]}, "b": {"300 K": [753, 555, 356, 154], "600 K": [785, 586, 387, 183], "900 K": [634, 608, 411, 209]}, "c": {"300 K": [799, 601, 403, 204], "600 K": [817, 619, 420, 216], "900 K": [799, 630, 431, 228]}}, "conductivity_over_relaxation_time_1e18_per_ohm_m_s": {"300 K": [0.00095, 0.0095, 0.094, 0.88], "600 K": [0.00055, 0.0055, 0.055, 0.51], "900 K": [0.00039, 0.0039, 0.038, 0.36]}, "conductivity_over_relaxation_time_by_axis_1e18_per_ohm_m_s": {"a": {"300 K": [0.0019, 0.019, 0.19, 1.8], "600 K": [0.0012, 0.012, 0.12, 1.1], "900 K": [0.00085, 0.0085, 0.084, 0.79]}, "b": {"300 K": [0.00046, 0.0046, 0.045, 0.37], "600 K": [0.00019, 0.0019, 0.019, 0.17], "900 K": [0.00013, 0.0012, 0.012, 0.11]}, "c": {"300 K": [0.00048, 0.0048, 0.047, 0.43], "600 K": [0.00027, 0.0027, 0.027, 0.25], "900 K": [0.0002, 0.0019, 0.019, 0.18]}}, "undoped_seebeck_coefficient_microvolt_per_K": {"900 K": -973}, "undoped_seebeck_coefficient_with_scattering_by_density_of_states_microvolt_per_K": {"900 K": -943}, "undoped_seebeck_coefficient_by_axis_microvolt_per_K": {"a": {"900 K": -883}, "b": {"900 K": -1024}, "c": {"900 K": -951}}, "undoped_conductivity_over_relaxation_time_1e18_per_ohm_m_s": {"900 K": 0.00033}, "undoped_conductivity_over_relaxation_time_by_axis_1e18_per_ohm_m_s": {"a": {"900 K": 0.00028}, "b": {"900 K": 0.00056}, "c": {"900 K": 0.00015}}, "undoped_carriers_of_each_sign_per_cm3": {"900 K": 1.9e+16}, "fermi_level_below_the_valence_band_top_eV": {"300 K": [-0.2, -0.14, -0.08, -0.01], "600 K": [-0.43, -0.32, -0.2, -0.07], "900 K": [-0.68, -0.5, -0.32, -0.13]}, "conductivity_mass_in_electron_masses": {"300 K": [30, 30, 30, 32], "600 K": [51, 51, 52, 55], "900 K": [73, 73, 73, 78]}, "seebeck_mass_in_electron_masses": {"300 K": [11, 11, 11, 10], "600 K": [6.1, 6.1, 6.0, 5.5], "900 K": [4.3, 4.2, 4.2, 3.8]}, "highest_power_factor_over_relaxation_time_1e10_W_per_m_K2_s": {"300 K": 3.7, "600 K": 2.4, "900 K": 1.8}, "doping_at_that_power_factor_per_cm3": {"300 K": 1e+21, "600 K": 1e+21, "900 K": 1e+21}, "seebeck_coefficient_at_that_power_factor_microvolt_per_K": {"300 K": 206, "600 K": 215, "900 K": 221}, "gap_of_these_bands_eV": 1.72}, "ground_state": {"method": "r²SCAN+rVV10", "program": "dft", "energy_above_hull_meV_per_atom": 5, "magnetic_order": "none"}, "notes_on_the_results": {"notes": ["The undoped crystal's own electrons and holes change the coefficient by 10 μV/K or more up to 10¹⁸ per cm³ at 900 K, and the second set's often at heavier doping and lower temperature too. Those values hang on the gap, and on giving electrons and holes the same relaxation time. r²SCAN usually makes a gap too narrow. HSE06 gives these bands a gap of 3.03 eV.", "The holes are so heavy that they may hop rather than move in bands, which the calculation assumes.", "The bands have a gap of 1.72 eV, against a gap of 1.70 eV without spin–orbit coupling.", "Within 0.3 eV of their top, the valence bands have maxima at the zone-boundary point k = (0, 0.5, 0.5) (one valley) and at the zone-boundary point k = (0, 0.5, 0.5) (one valley, 0.03 eV lower). Here k is in the reciprocal axes of the conventional cell. Valleys with a barrier of under 15 meV between them count as one. Where two bands cross, the interpolation can make the crossing look like a valley.", "The sums count the calculated bands' states within 1.2 eV of the band edges, with BoltzTraP2's limit on the Fermi function's argument (fd._FD_XMAX) set to 60. For the second set, our script finds the mean squared velocity at each energy in bins of 0.005 meV, on up to eight randomly shifted k-meshes.", "BoltzTraP2 interpolated the bands from 639 k-points that symmetry leaves distinct, and misses further points near the edges by about 1 meV. The crystal's lattice planes lie up to 11.4 Å apart, so each k-point near a band edge was put on a line of 16 across the zone, at right angles to those planes. As a check, the sums were repeated with lines of half as many, and with a Fourier series that is smoother from one line to the next, each time with other random shifts. That changes the given tables of Seebeck coefficients and conductivities by 5% or less, with a coefficient's size taken as at least 86 μV/K and at most 500.", "The undoped values hang on the gap, and the coefficient above all on the assumption that electrons and holes have the same relaxation time. At 900 K they hold only for a perfect crystal, since a real one's defects can outnumber so few carriers. At 300 and 600 K so few carriers cross the gap that they aren't given.", "The highest power factor is sought among the dopings of 10¹⁷ to 10²¹ per cm³ that give the coefficient the carriers' own sign, and leave the Fermi level within 0.5 eV of the gap. At 300, 600 and 900 K it is still rising at one of those limits."]}, "run_times": {"this_property": ["r²SCAN single point, 2 runs (22 atoms): 20 s (30 k-points) and 49 s (120 k-points) on 4 vCPUs (AMD EPYC).", "r²SCAN single point with band energies (22 atoms, 30 k-points, bands at 72 k-points): 19 s on 16 vCPUs (AMD EPYC).", "r²SCAN single point with band energies, 2 runs (22 atoms, 30 k-points): 22 s (bands at 8 k-points) and 32 s (bands at 26 k-points) on 4 vCPUs (AMD EPYC).", "r²SCAN+SOC single point with band energies, 3 runs (22 atoms, 30 k-points): from 34 s (bands at 17 k-points) to 77 s (bands at 86 k-points) on 16 vCPUs (AMD EPYC), summing to 2.5 min.", "r²SCAN+SOC single point with band energies, 3 runs (22 atoms, 30 k-points, bands at 178 k-points): 3.8 to 7.5 min each on 16 vCPUs (Intel Xeon), summing to 15 min.", "BoltzTraP2, band interpolation and Boltzmann transport, 3 runs (22 atoms, 28 bands): from 29 s (346 irreducible k-points) to 39 s (639 irreducible k-points) on 4 vCPUs (AMD EPYC), summing to 1.8 min.", "BoltzTraP2, band interpolation and search for valleys (22 atoms, 28 bands, 111 irreducible k-points): 3 s on 4 vCPUs (AMD EPYC).", "Together these used 5.1 vCPU-hours."]}}